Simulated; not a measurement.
{"formula": "Ta3Ru2Pt", "space_group": "Cmmm", "property": "plasma frequency and Fermi velocity", "method": {"name": "r²SCAN", "program": "The DFT code and BoltzTraP2 26.3.1", "known_error": "In our tests on 28 metals, its plasma frequencies missed the measured ones by 13% in the median and were mostly too high, most of all in the magnets Fe and FeSn, at 1.7 and 2.6 times the measured."}, "notes": ["BoltzTraP2 interpolated the bands from 9152 irreducible k-points. The sums over the Fermi surface are at 300 K, without spin–orbit coupling. The plasma frequency is Drude's, unscreened. All electrons are taken to have one mean free path λ, which isn't calculated. Correlations that make electrons heavier are left out."], "values": {"plasma_frequency_eV": 4.73, "rms_fermi_velocity_1e5_m_per_s": 4.17, "resistivity_times_mean_free_path_1e-16_ohm_m2": 10.4, "lowest_plasma_frequency_eV": 3.59, "highest_plasma_frequency_eV": 5.21, "resistivity_times_mean_free_path_along_best_axis_1e-16_ohm_m2": 8.0, "resistivity_times_mean_free_path_along_worst_axis_1e-16_ohm_m2": 19.4}, "structure": {"cell": {"a": 4.147, "b": 12.46, "c": 7.402}, "sites": [["Ta", "4k", 0, 0, 0.2418], ["Ta", "8n", 0, 0.3345, 0.2366], ["Ru", "2b", 0.5, 0, 0], ["Ru", "2c", 0.5, 0, 0.5], ["Ru", "4i", 0, 0.1668, 0], ["Pt", "4j", 0, 0.1681, 0.5]], "relaxed_in": "r²SCAN", "starting_structure": "a calculated one from the Alexandria database"}, "ground_state": {"method": "r²SCAN", "program": "dft", "energy_above_hull_meV_per_atom": 97, "magnetic_order": "none"}, "notes_on_the_results": {"notes": ["The plasma frequency is 5.21 eV along a, 5.19 along b and 3.59 along c, with a root mean square of 4.73. On their own k-mesh, these sums have 0.78 states per eV and atom at the Fermi level.", "The resistivity times λ is 8.00 × 10⁻¹⁶ Ω m² along a, 8.92 along b and 19.4 along c, with a harmonic mean of 10.4."]}, "run_times": {"this_property": ["r²SCAN single point with band energies, 24 runs (12 atoms, 240 k-points): from 14 s (bands at 484 k-points) to 1.7 min (bands at 915 k-points) on 16 vCPUs, summing to 16 min.", "BoltzTraP2, band interpolation and Boltzmann transport, 4 runs (12 atoms): from 4 s (14 bands, 83 irreducible k-points) to 13 s (14 bands, 1,254 irreducible k-points) on 4 vCPUs (AMD EPYC), summing to 28 s.", "BoltzTraP2, band interpolation and Boltzmann transport, 2 runs (12 atoms, 15 bands): 47 s (3,312 irreducible k-points) and 5.5 min (9,152 irreducible k-points) on 32 vCPUs (AMD EPYC).", "Together these used 7.6 vCPU-hours."]}}